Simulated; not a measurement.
{"property": "charge levels of a point defect", "host": "cubic BN", "formula": "BN", "space_group": "F-43m", "defect": "C on a site of B", "symbol": "C_B", "method": "The defects' values and the gaps are calculated by DFT, and not measured. The main ones are the hybrid HSE06's, with PBE0's and r²SCAN's beside them where those were obtained. The program is the DFT code, a plane-wave PAW code, at 420 eV, with one mean-value k-point in each supercell. In every functional the cell is held at r²SCAN's lattice, and the host's sites and the distances between them are r²SCAN's. At each charge r²SCAN relaxed many starts in the small cell (sites, bonds made or broken, spins and random moves), and the best of those in the main cell. HSE06 then relaxed the best few at the charges that might be stable, with further starts where a carrier might settle on one atom. PBE0, whose gap is wider, relaxed HSE06's lowest states again. Charged cells have Kumagai and Oba's correction (Phys. Rev. B 89, 195205), by our own code, with the static permittivity. Band edges are the perfect crystal's in the same functional, a hybrid's from a coarse mesh plus r²SCAN's change to a fine one, and they aren't shifted to the measured gap. As a check of the size, r²SCAN's lowest structures were relaxed again in the large cell. There is no spin–orbit coupling, dispersion term or vibrational energy. Each run's spin is collinear and fixed. Open shells with no net spin were tried only on dangling bonds in a covalent crystal, or where some moments had turned over by themselves. Holes on separate anions were mostly tried only with parallel spins, so their net spin is undecided.", "known_error": "Against 60 measured levels of pairs, most of them in Si and none a deep one in an oxide, this method's HSE06 missed by 0.09 eV on average and by at most 0.42, so close levels or spins may be in the wrong order, and 14 of the 60 came out metastable or at or beyond a band's edge. Against 18 measured binding energies HSE06 missed by 0.21 eV on average and by at most 0.74, nearly always binding too strongly. Other functionals' values weren't checked against measurements. Levels in wide-gap oxides and nitrides are probably less sure, since they move with the share of exact exchange. The large cell moved about 95% of r²SCAN's levels and bindings by 0.09 eV or less, though it tends to move a layered host's further. Searching 61 defects again, with three times the random moves, found a lower state in HSE06 for 5 of them, by 0.2 to 0.5 eV, and at 7 of 183 stable charges.", "definitions": "Each charge has the lowest sites, shape and spin that were found for it, so a level may join states on unlike sites. Levels are thermodynamic. Stable charges, structures and unlabelled values are HSE06's. A level at or just beyond an edge is of a localised state, and may lie inside the real gap, above all where HSE06's is too narrow. Another functional's values are for the same charges, from its own valence band, and may lie outside its own gap. They're left out where no such state was obtained in it, or its lowest isn't counted. A state isn't counted if a carrier has over 30% of its weight spread on the far half of the atoms, so shallow, hydrogen-like levels are missing, and such a donor or acceptor shows as charged across the gap. Nor is one in which the host breaks down at an extreme charge, by joining its anions with more holes than the parts bring or by further atoms leaving their sites, though most that have a milder charge's shape do count, as do most pairs with v_O at +2. Such states weren't searched in full. A state's energy is its cell's less the perfect cell's, with its electrons exchanged at the valence band's top and no reservoir for its atoms. Its nearest atoms are in Å from its middle. An atom's moment is the spin in its share of the cell, which can be a neighbour's dangling bond's. A small v is a vacancy.", "notes_with_values_in_HSE06_unless_they_name_another_method": [], "band_gap_eV": {"HSE06": 5.79, "PBE0": 6.56, "r2SCAN": 5.0}, "stable_charges_in_HSE06": [1, -1], "charge_transition_levels": [{"transition": "(+1/-1)", "above_valence_band_eV": {"HSE06": 5.15, "PBE0": 5.53, "r2SCAN": 4.53, "r2SCAN_in_the_large_cell": 4.52}, "below_conduction_band_in_HSE06_eV": 0.65}], "levels_of_metastable_charges_between": [{"transition": "(+1/0)", "above_valence_band_eV": {"HSE06": 5.28, "PBE0": 5.66, "r2SCAN": 4.53, "r2SCAN_in_the_large_cell": 4.54}, "below_conduction_band_in_HSE06_eV": 0.52}, {"transition": "(0/-1)", "above_valence_band_eV": {"HSE06": 5.02, "PBE0": 5.39, "r2SCAN": 4.52, "r2SCAN_in_the_large_cell": 4.51}, "below_conduction_band_in_HSE06_eV": 0.77}], "states": [{"method": "HSE06", "charge": 1, "stable_for_fermi_levels_eV": [0.0, 5.15], "net_spin_μB": 0, "structure": "One C lies on a 4-fold site of B, with 4 N at 1.50 Å.", "energy_eV": {"HSE06": -93.278}, "of_which_Kumagai_Oba_correction_eV": 0.265, "nearest_atoms": ["C 0.00 0.00 0.00", "N -0.87 0.87 -0.87", "N 0.87 -0.87 -0.87", "N 0.87 0.87 0.87", "N -0.87 -0.87 0.87"]}, {"method": "HSE06", "charge": 0, "stable_for_fermi_levels_eV": null, "net_spin_μB": 1, "structure": "One C lies 0.31 Å from a 4-fold site of B, with 3 N at 1.46 Å. Its largest moments, in μB, are 0.56 on C and 0.20 on N.", "energy_eV": {"HSE06": -88.003}, "of_which_Kumagai_Oba_correction_eV": 0}, {"method": "HSE06", "charge": -1, "stable_for_fermi_levels_eV": [5.15, 5.79], "net_spin_μB": 0, "structure": "One C lies 0.66 Å from a 4-fold site of B, with 3 N at 1.47 to 1.48 Å and 1 B at 1.60 Å. Of the host's other atoms, these have drawn apart: B–N from 1.56 to 2.13 Å.", "energy_eV": {"HSE06": -82.982}, "of_which_Kumagai_Oba_correction_eV": 0.242, "nearest_atoms": ["C 0.00 0.00 0.00", "N 0.48 -0.48 -1.30", "N 0.53 1.25 0.59", "N -1.25 -0.53 0.59", "B 1.13 -1.13 -0.07", "B 1.45 0.41 1.53", "B -0.41 -1.45 1.53"], "next_state_found": {"method": "HSE06", "higher_by_eV": {"HSE06": 0.14}, "net_spin_μB": 0, "structure": "One C lies 0.64 Å from a 4-fold site of B, with 3 N at 1.47 Å."}}, {"method": "HSE06", "charge": -2, "stable_for_fermi_levels_eV": null, "net_spin_μB": 1, "structure": "One C lies 0.69 Å from a 4-fold site of B, with 2 N at 1.44 Å and 1 B at 1.56 Å. Of the host's other atoms, these have drawn apart: B–N from 1.56 to 2.37 Å. Its largest moments, in μB, are 0.60 on C and 0.17 on N.", "energy_eV": {"HSE06": -75.993}, "of_which_Kumagai_Oba_correction_eV": 0.997}], "search": {"charges_tried": [-3, -2, -1, 0, 1, 2, 3], "r2SCAN_relaxations_in_the_small_cell": 320, "r2SCAN_relaxations_in_the_main_cell": 32, "HSE06_relaxations": 8}, "host_crystal": {"lattice": "relaxed in r²SCAN", "primitive_cell_Å": ["1.8048 -1.8048 0.0000", "-1.8048 0.0000 -1.8048", "1.8048 1.8048 0.0000"], "atoms_Å": ["B 0.0000 0.0000 0.0000", "N 0.9024 -0.9024 -0.9024"], "static_permittivity_in_r2SCAN_xx_yy_zz": [6.9, 6.9, 6.9], "supercells": {"small": {"atoms": 96, "nearest_image_Å": 8.8}, "main": {"atoms": 216, "nearest_image_Å": 10.8, "matrix": [[-3, 0, 3], [-3, 0, -3], [-3, -6, -3]], "k_point": [0.23, -0.23, -0.25]}, "large": {"atoms": 512, "nearest_image_Å": 14.4}}}, "run_times": ["search of many r²SCAN relaxations, four at a time, in the small cell, 7 runs (96 atoms): 179 to 679 s each on 16 vCPUs (AMD EPYC).", "r²SCAN relaxation, in the main cell, 33 runs: 24 to 126 s each on 8 vCPUs (AMD EPYC).", "HSE06 band edges, in the primitive cell (2 atoms): 5 s on 32 vCPUs (AMD EPYC).", "r²SCAN band edges, in the primitive cell, 2 runs (2 atoms): 6 to 28 s each on 32 vCPUs (AMD EPYC).", "HSE06 relaxation, in the main cell, 9 runs: 4 to 11 s each on one H100.", "r²SCAN relaxation, in the large cell, 4 runs: 4 to 7 s each on one H100.", "PBE0 relaxation, in the main cell, 4 runs: 4 to 6 s each on one H100.", "PBE0 band edges, in the primitive cell (2 atoms): 5 s on 32 vCPUs (AMD EPYC)."]}